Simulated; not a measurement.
{"series": "Capture at the (0/-1) level of Pd on a group-IV site, in several hosts", "what_changes": "the host", "about": "These values are gathered from the members' own records, and the series may have further members that aren't given here. A pair of members is compared in the methods that have both. The methods disagree on it if two put it in opposite orders, each by more than any stated margin, and it's otherwise too close to tell if one is within that margin. Signs are counted likewise. A percentage is null where the mean size is within the margin. Agreement between methods doesn't show that they're right.", "quantities": [{"quantity": "the level above the valence band, in eV", "methods_and_checks": ["DFT, in supercells of 120 to 224 sites, with the screened hybrid HSE06, r²SCAN with 1/ε∞ of exact exchange (DD-r²SCAN), the middle-range hybrid HISS and plain r²SCAN. Each has its own band edges and its own curves, along the line between the two charges' minima. A small v is a vacancy. HSE06's levels passed their lab check, missing 55 measured ones, mostly in Si, Ge and GaN, by 0.13 eV on average (10% of the gap), while HISS's and r²SCAN's failed it. HSE06's differences within a host missed by 0.14 eV, nearly their own mean size, its only three in oxides were about 0.4 eV too shallow, and no gate oxide or silicon nitride was checked."], "members": [{"member": "Pd_Ge in germanium", "note": "Its own record has further notes.", "HSE06": 0.45, "HISS": 0.55, "r²SCAN": 0.34}, {"member": "Pd_Si in SiGe, ordered as zinc blende (the real alloy is random)", "note": "Its own record has further notes."}, {"member": "Pd_Si in silicon", "note": "Its own record has further notes.", "HSE06": 0.88, "HISS": 1.04, "r²SCAN": 0.69}, {"member": "Pd_Si in 4H-SiC", "note": "It lies on the hexagonal site of Si.", "HSE06": 1.5, "DD-r²SCAN": 1.61, "r²SCAN": 1.22}, {"member": "Pd_C in diamond", "note": "Its own record has further notes.", "HSE06": 3.46, "DD-r²SCAN": 3.57, "HISS": 3.79, "r²SCAN": 3.0}]}, {"quantity": "the mean of the two charges' relaxation energies, in eV", "methods_and_checks": ["DFT, in supercells of 120 to 224 sites, with the screened hybrid HSE06, r²SCAN with 1/ε∞ of exact exchange (DD-r²SCAN), the middle-range hybrid HISS and plain r²SCAN. Each has its own band edges and its own curves, along the line between the two charges' minima. A small v is a vacancy. These missed their lab check: 20 in HSE06, mostly in GaN, were too large by 0.17 eV on average (53% of their mean), as an offset and not a factor, though changes within a host were good to 28%."], "members": [{"member": "Pd_Ge in germanium", "note": "Its own record has further notes."}, {"member": "Pd_Si in SiGe, ordered as zinc blende (the real alloy is random)", "note": "Its own record has further notes.", "DD-r²SCAN": 0.14}, {"member": "Pd_Si in silicon", "note": "Its own record has further notes.", "DD-r²SCAN": 0.14, "r²SCAN": 0.12}, {"member": "Pd_Si in 4H-SiC", "note": "It lies on the hexagonal site of Si.", "DD-r²SCAN": 0.29, "HISS": 0.31, "r²SCAN": 0.25}, {"member": "Pd_C in diamond", "note": "Its own record has further notes.", "HSE06": 0.21, "DD-r²SCAN": 0.21, "HISS": 0.23, "r²SCAN": 0.19}]}, {"quantity": "the classical barrier to capturing an electron, in eV, where the level is in the gap and the curves give one under 2.5", "methods_and_checks": ["DFT, in supercells of 120 to 224 sites, with the screened hybrid HSE06, r²SCAN with 1/ε∞ of exact exchange (DD-r²SCAN), the middle-range hybrid HISS and plain r²SCAN. Each has its own band edges and its own curves, along the line between the two charges' minima. A small v is a vacancy. These missed their lab check: half of 16 in HSE06 were 0.12 to 2.3 eV where the measured activation energy is under 0.09, so a high one doesn't show that the real capture is slow."], "members": [{"member": "Pd_Ge in germanium", "note": "Its own record has further notes. HSE06's and HISS's rest on an extended curve."}, {"member": "Pd_Si in SiGe, ordered as zinc blende (the real alloy is random)", "note": "Its own record has further notes. HSE06's and DD-r²SCAN's rest on an extended curve."}, {"member": "Pd_Si in silicon", "note": "Its own record has further notes. HSE06's, DD-r²SCAN's, HISS's and r²SCAN's rest on an extended curve.", "HSE06": 0.02, "DD-r²SCAN": 0.05, "HISS": 0.09, "r²SCAN": 0.0}, {"member": "Pd_Si in 4H-SiC", "note": "It lies on the hexagonal site of Si."}, {"member": "Pd_C in diamond", "note": "Its own record has further notes. HSE06's is over 2.5."}]}, {"quantity": "the classical barrier to capturing a hole, in eV, where the level is in the gap and the curves give one under 2.5", "methods_and_checks": ["DFT, in supercells of 120 to 224 sites, with the screened hybrid HSE06, r²SCAN with 1/ε∞ of exact exchange (DD-r²SCAN), the middle-range hybrid HISS and plain r²SCAN. Each has its own band edges and its own curves, along the line between the two charges' minima. A small v is a vacancy. These missed their lab check: half of 16 in HSE06 were 0.12 to 2.3 eV where the measured activation energy is under 0.09, so a high one doesn't show that the real capture is slow."], "members": [{"member": "Pd_Ge in germanium", "note": "Its own record has further notes. HSE06's is not found, as the level stops moving. DD-r²SCAN's rests on an extended curve."}, {"member": "Pd_Si in SiGe, ordered as zinc blende (the real alloy is random)", "note": "Its own record has further notes. HSE06's is not found, as the level stops moving. r²SCAN's rests on an extended curve."}, {"member": "Pd_Si in silicon", "note": "Its own record has further notes. HSE06's is not found, as the level stops moving."}, {"member": "Pd_Si in 4H-SiC", "note": "It lies on the hexagonal site of Si. HSE06's, DD-r²SCAN's, HISS's and r²SCAN's rest on an extended curve."}, {"member": "Pd_C in diamond", "note": "Its own record has further notes. HSE06's is over 2.5."}]}]}